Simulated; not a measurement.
{"formula": "MgVZn6", "space_group": "P4/mmm", "property": "altermagnetism and spin splitting", "method": {"name": "r²SCAN", "program": "dft", "known_error": "Its classing of a given order agreed with a second analysis for all 137 antiferromagnets in our tests, so it is as sure as the calculated order and structure."}, "notes": ["In the calculated order, spins are opposed in half of the V–V pairs at 3.84 Å and in all at 5.42 Å. The real crystal's pattern can be another.", "The remaining notes are on the crystal's structure and ground state.", "r²SCAN can give a metal moments that are too large, or that the real one lacks, and can choose the wrong order."], "caution": "The crystal's structure or ground state is in some doubt; see the notes after the results.", "values": {"is_altermagnet": false, "largest_spin_moment_within_a_sphere_μB": 2.08}, "structure": {"cell": {"a": 3.835, "c": 8.071}, "sites": [["Mg", "1a", 0, 0, 0], ["V", "1b", 0, 0, 0.5], ["Zn", "1c", 0.5, 0.5, 0], ["Zn", "1d", 0.5, 0.5, 0.5], ["Zn", "4i", 0, 0.5, 0.2574]], "relaxed_in": "r²SCAN", "starting_structure": "a calculated one from the Alexandria database"}, "ground_state": {"method": "r²SCAN", "program": "dft", "energy_above_hull_meV_per_atom": 68, "magnetic_order": "antiferromagnetic"}, "notes_on_the_results": {"notes": ["It isn't an altermagnet, since a translation takes one spin's atoms to the other's, which makes the two spins' bands the same at every k-point. None of the orders that were searched is one.", "The remaining notes are on the crystal's structure and ground state.", "In its magnetic order, a distortion strains the crystal by up to 2.6% and shifts atoms by up to 0.01 Å, which is averaged out in the structure that is given."]}}